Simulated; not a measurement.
{"formula": "Ga2SnO4", "space_group": "Ama2", "property": "Seebeck coefficient against doping and temperature", "of": {"carriers": "holes"}, "method": {"name": "Boltzmann equation at a constant relaxation time, on HSE06's bands with spin–orbit coupling, as our own script fitted them to its levels and r²SCAN's", "program": "The DFT code and BoltzTraP2 26.3.1", "known_error": "In our only tests with gaps over 1 eV in r²SCAN, on three oxides and TiCoSb, whose gaps reach 2.2 eV, it fell short of all 14 measured coefficients, typically by a third. Our checks add no k-points between the lines that a note describes, so a value can occasionally be off by several times what they show, above all where many bands cross near an edge, as in a supercell."}, "notes": ["Each mass is that of one parabolic band with as many holes and the same conductivity or Seebeck coefficient.", "While one sign of carrier conducts, the coefficient depends on how the relaxation time changes with energy, and not on its length. The second set of values has scattering in proportion to the density of states, which in doped crystals missed measurements by more, nearly always falling short, and sometimes had the wrong sign.", "Doping only moves the Fermi level in the static crystal's bands, which is crude at 10²¹ per cm³. Phonon drag and polarons are left out, and whether the crystal can be so doped or so heated isn't calculated.", "The remaining notes are on the crystal's structure and ground state.", "The gap in r²SCAN is typically 20 to 30% too narrow, by our tests."], "caution": "Some of these results are doubtful; see the notes after them.", "structure": {"cell": {"a": 8.456, "b": 9.568, "c": 5.162}, "sites": [["Ga", "8c", 0.0514, 0.1704, 0], ["Sn", "4b", 0.25, 0.0469, 0.4752], ["O", "4a", 0, 0, 0.1324], ["O", "4b", 0.25, 0.1855, 0.158], ["O", "8c", 0.07, 0.1895, 0.647]], "relaxed_in": "r²SCAN", "starting_structure": "a calculated one, made by putting other elements into a structure from the Materials Project or the Crystallography Open Database and relaxing it with the learned potential PET-OMat"}, "values": {"net_doping_per_cm3": [1e+18, 1e+19, 1e+20, 1e+21], "seebeck_coefficient_microvolt_per_K": {"300 K": [725, 526, 328, 135], "600 K": [784, 586, 388, 190], "900 K": [816, 617, 419, 220]}, "seebeck_coefficient_with_scattering_by_density_of_states_microvolt_per_K": {"300 K": [701, 503, 304, 109], "600 K": [767, 569, 371, 177], "900 K": [821, 623, 425, 233]}, "seebeck_coefficient_by_axis_microvolt_per_K": {"a": {"300 K": [null, null, null, null], "600 K": [null, null, null, 300], "900 K": [910, 712, 513, 309]}, "b": {"300 K": [721, 523, 325, 131], "600 K": [780, 581, 383, 186], "900 K": [811, 613, 414, 216]}, "c": {"300 K": [723, 525, 327, 132], "600 K": [774, 575, 377, 177], "900 K": [798, 599, 401, 200]}}, "conductivity_over_relaxation_time_1e18_per_ohm_m_s": {"300 K": [0.01, 0.1, 1.0, 9.2], "600 K": [0.0078, 0.078, 0.77, 7.1], "900 K": [0.0063, 0.063, 0.62, 5.9]}, "conductivity_over_relaxation_time_by_axis_1e18_per_ohm_m_s": {"a": {"300 K": [null, null, null, null], "600 K": [null, null, null, 1.5], "900 K": [0.0018, 0.018, 0.18, 1.9]}, "b": {"300 K": [0.017, 0.17, 1.7, 15], "600 K": [0.013, 0.13, 1.2, 11], "900 K": [0.01, 0.099, 0.99, 9.2]}, "c": {"300 K": [0.013, 0.13, 1.3, 12], "600 K": [0.0094, 0.094, 0.93, 8.5], "900 K": [0.0071, 0.071, 0.71, 6.5]}}, "fermi_level_below_the_valence_band_top_eV": {"300 K": [-0.17, -0.11, -0.05, 0.03], "600 K": [-0.38, -0.26, -0.14, -0.01], "900 K": [-0.61, -0.43, -0.25, -0.06]}, "conductivity_mass_in_electron_masses": {"300 K": [2.8, 2.8, 2.8, 3.1], "600 K": [3.6, 3.6, 3.7, 4.0], "900 K": [4.5, 4.5, 4.5, 4.8]}, "seebeck_mass_in_electron_masses": {"300 K": [6.0, 6.0, 5.9, 5.3], "600 K": [4.8, 4.8, 4.7, 4.4], "900 K": [4.0, 4.0, 4.0, 3.8]}, "highest_power_factor_over_relaxation_time_1e10_W_per_m_K2_s": {"300 K": 18, "600 K": 26, "900 K": 28}, "doping_at_that_power_factor_per_cm3": {"300 K": 6e+20, "600 K": 1e+21, "900 K": 1e+21}, "seebeck_coefficient_at_that_power_factor_microvolt_per_K": {"300 K": 176, "600 K": 190, "900 K": 220}, "gap_of_these_bands_eV": 4.15}, "ground_state": {"method": "r²SCAN", "program": "dft", "energy_above_hull_meV_per_atom": 69, "magnetic_order": "none"}, "notes_on_the_results": {"notes": ["The bands are r²SCAN's, corrected by a fit to HSE06's own levels at 41 k-points. Near the edges the fit misses a point that is left out of it by about 3 meV, on average.", "The bands have a gap of 4.15 eV, against a gap of 3.47 eV in r²SCAN with spin–orbit coupling.", "Within 0.3 eV of their top, the valence bands have maxima at the zone-boundary point k = (0.5, 0.5, 0.5) (2 valleys), at Γ (one valley, 0.08 eV lower) and at the zone-boundary point k = (0.5, 1, 0) (one valley, in one spin–orbit branch, 0.12 eV lower). Here k is in the reciprocal axes of the conventional cell. Valleys with a barrier of under 15 meV between them count as one. Where the coupling parts the spins, a valley that is named for a point may lie beside it. Where two bands cross, the interpolation can make the crossing look like a valley.", "The sums count the calculated bands' states within 1.2 eV of the band edges, with BoltzTraP2's limit on the Fermi function's argument (fd._FD_XMAX) set to 60. For the second set, our script finds the mean squared velocity at each energy in bins of 0.005 meV, on up to eight randomly shifted k-meshes.", "BoltzTraP2 interpolated the bands from 573 k-points that symmetry leaves distinct, and misses further points near the edges by about 1 meV. The crystal's lattice planes lie up to 8.5 Å apart, so each k-point near a band edge was put on a line of 12 across the zone, at right angles to those planes. As a check, the sums were repeated with lines of half as many, and with a Fourier series that is smoother from one line to the next, each time with other random shifts. That changes the given tables of Seebeck coefficients and conductivities by 5% or less, with a coefficient's size taken as at least 86 μV/K and at most 500. Any that it changes by over 5%, or doesn't give, is null, as is an axis's coefficient wherever its conductivity is. So is any mass or power factor that rests on one, or itself changes by over 10%, or whose best doping isn't settled.", "The values without an axis are for grains of all orientations side by side. It can conduct under 5% as well along a as it does at best, so the coefficient there is of little use.", "The highest power factor is sought among the dopings of 10¹⁷ to 10²¹ per cm³ that give the coefficient the carriers' own sign, and leave the Fermi level within 0.5 eV of the gap. At 600 and 900 K it is still rising at one of those limits."]}, "run_times": {"this_property": ["r²SCAN+SOC single point with band energies, 7 runs (14 atoms, 48 k-points): from 10 s (bands at 11 k-points) to 42 s (bands at 88 k-points) on 16 vCPUs (AMD EPYC), summing to 2.6 min.", "Gaussian-process model of a hybrid's correction to the bands, 3 runs: 1 to 2 s each on 4 vCPUs (AMD EPYC), summing to 5 s.", "HSE06+SOC single point with band energies, 2 runs (14 atoms, 24 k-points, light settings): 2.8 min (bands at 12 k-points) and 3.5 min (bands at 18 k-points) on 16 vCPUs (AMD EPYC).", "r²SCAN+SOC single point with band energies, 4 runs (14 atoms, 48 k-points): from 36 s to 89 s (both of those: bands at 89 k-points) on 16 vCPUs (Intel Xeon), summing to 4.1 min.", "BoltzTraP2, band interpolation and Boltzmann transport, 3 runs (14 atoms, 8 bands): from 20 s (573 irreducible k-points) to 27 s (348 irreducible k-points) on 4 vCPUs (AMD EPYC), summing to 73 s.", "BoltzTraP2, band interpolation and search for valleys (14 atoms, 8 bands, 224 irreducible k-points): 4 s on 4 vCPUs (AMD EPYC).", "Together these used 3.5 vCPU-hours."]}}